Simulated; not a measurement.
{"formula": "Mg5Ag6", "space_group": "Immm", "property": "orbital make-up of the electronic states", "method": {"name": "r²SCAN, with Löwdin's projections of the states", "program": "our DFT code", "known_error": "In our tests on 61 crystals, our DFT code and VASP agreed within 0.05 eV on a centre and 1 point on a share nine times in ten, but another choice of orbitals often changes a share by 10 to 60% of itself, and typically moves a centre by 0.1 eV, or by 0.3 for an early metal's d and 0.7 for a metal's p."}, "notes": ["Our DFT code projects the states on free atoms' orbitals, made orthogonal by Löwdin's method, and our own script averages over energy, so counts and shares are approximate.", "A shell's centre is the mean energy of the middle 80% of its filled states, over all its element's atoms, and its marks are the means around their 10% and 90% points. Its count includes its share of the bonds, so a formally empty shell has one too.", "Energies are from the Fermi level, and states are counted down to −12 eV. A shell may have gaps between its marks, so its centre is a mean and needn't be a level. Weight in a distant band can pull a mark far out, and the centre too.", "Densities of states are of both spins, and are converged to about 5%, except beside narrow peaks and in dips. Those at the Fermi level are averaged over about 0.1 eV, so beside a steep edge they take in its tail."], "caution": "Some of these results are doubtful; see the notes after them.", "values": {"filled_shells": {"Ag 4d": {"electrons_per_atom": 9.9, "centre_eV": -5.19, "lower_mark_eV": -6.0, "upper_mark_eV": -4.3}}, "states_at_the_fermi_level_per_eV_per_atom": 0.33, "mean_states_per_eV_per_atom_in_ranges_from_the_fermi_level": {"−1.5 to 0 eV": 0.3, "−0.3 to 0 eV": 0.32, "0 to 0.3 eV": 0.31, "0 to 1.5 eV": 0.28}, "shares_at_the_fermi_level_percent": {"Ag 4d": 5, "the rest": 95}, "states_at_the_fermi_level_per_eV_per_atom_of_its_element": {"Ag 4d": 0.03}}, "structure": {"cell": {"a": 4.624, "b": 6.501, "c": 13.693}, "sites": [["Mg", "2a", 0, 0, 0], ["Mg", "4i", 0, 0, 0.3131], ["Mg", "4j", 0.5, 0, 0.1628], ["Ag", "4h", 0, 0.2204, 0.5], ["Ag", "8l", 0, 0.2799, 0.1462]], "relaxed_in": "r²SCAN", "starting_structure": "a calculated one from the Alexandria database"}, "ground_state": {"method": "r²SCAN", "program": "our DFT code", "energy_above_hull_meV_per_atom": 89, "magnetic_order": "none"}, "notes_on_the_results": {"notes": ["Within 1.5 eV of the Fermi level the density of states, per eV and atom and averaged over about 0.1 eV, is highest (0.33) at the Fermi level. Within 1.5 eV of the Fermi level it is lowest (0.26) at +1.00 eV.", "The rest of the states lies in shells that aren't named, such as most elements' outer s, or in no orbital, as between the atoms. At the Fermi level it is so large that the named shells are a poor description. Most metals' empty p shells aren't projected on, so their neighbours' counts and shares take in part of that weight."]}, "run_times": {"this_property": ["Our DFT code, r²SCAN single point with density of states (11 atoms, 8×8×8 k-mesh, 15×15×15 k-mesh for the density of states): 28 s on 16 vCPUs (AMD EPYC)."]}}